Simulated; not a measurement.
{"formula": "Ca2Pd7GaP3", "space_group": "I-4m2", "property": "plasma frequency and Fermi velocity", "method": {"name": "r²SCAN", "program": "The DFT code and BoltzTraP2 26.3.1", "known_error": "In our tests on 28 metals, its plasma frequencies missed the measured ones by 13% in the median and were mostly too high, most of all in the magnets Fe and FeSn, at 1.7 and 2.6 times the measured."}, "notes": ["BoltzTraP2 interpolated the bands from 245 irreducible k-points. The sums over the Fermi surface are at 300 K, without spin–orbit coupling. The plasma frequency is Drude's, unscreened. All electrons are taken to have one mean free path λ, which isn't calculated. Correlations that make electrons heavier are left out."], "values": {"plasma_frequency_eV": 3.53, "rms_fermi_velocity_1e5_m_per_s": 4.36, "resistivity_times_mean_free_path_1e-16_ohm_m2": 18.4, "lowest_plasma_frequency_eV": 1.76, "highest_plasma_frequency_eV": 4.14, "resistivity_times_mean_free_path_along_best_axis_1e-16_ohm_m2": 13.4, "resistivity_times_mean_free_path_along_worst_axis_1e-16_ohm_m2": 71.1}, "structure": {"cell": {"a": 4.093, "c": 26.022}, "sites": [["Ca", "4e", 0, 0, 0.3363], ["Pd", "2a", 0, 0, 0], ["Pd", "4e", 0, 0, 0.2092], ["Pd", "4f", 0, 0.5, 0.0697], ["Pd", "4f", 0, 0.5, 0.5714], ["Ga", "2b", 0, 0, 0.5], ["P", "2c", 0, 0.5, 0.25], ["P", "4e", 0, 0, 0.1198]], "relaxed_in": "r²SCAN", "starting_structure": "a calculated one, made by putting other elements into a structure from the Materials Project or the Crystallography Open Database and relaxing it with the learned potential PET-OMat"}, "ground_state": {"method": "r²SCAN", "program": "dft", "energy_above_hull_meV_per_atom": 0, "magnetic_order": "none"}, "notes_on_the_results": {"notes": ["The plasma frequency is 4.14 eV in the ab plane and 1.76 along c, with a root mean square of 3.53. On their own k-mesh, these sums have 0.42 states per eV and atom at the Fermi level.", "The resistivity times λ is 13.4 × 10⁻¹⁶ Ω m² in the ab plane and 71.1 along c, with a harmonic mean of 18.4."]}, "run_times": {"this_property": ["r²SCAN single point with band energies (13 atoms, 200 k-points, bands at 45 k-points): 42 s on 4 vCPUs (AMD EPYC).", "r²SCAN single point with band energies, 4 runs (13 atoms, 200 k-points): from 16 s (bands at 106 k-points) to 36 s (bands at 320 k-points) on 16 vCPUs (AMD EPYC), summing to 1.9 min.", "BoltzTraP2, band interpolation and Boltzmann transport, 3 runs (13 atoms, 9 bands): from 7 s (45 irreducible k-points) to 8 s (245 irreducible k-points) on 4 vCPUs (AMD EPYC), summing to 22 s.", "Together these used 35 vCPU-minutes."]}}